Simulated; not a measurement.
{"formula": "Bi2MgO6", "space_group": "P4_2/mnm", "property": "point defect", "of": {"defect": "N on O's site", "site": ["O", "4f", 0.3035, 0.3035, 0]}, "method": {"name": "HSE06 supercell at one k-point, with the atoms held where r²SCAN left them after a search in PBEsol, and corrected for its size", "program": "VASP 6.6.1, with our DFT code for the band gap and the permittivities, and pydefect 0.10.1 for the correction", "known_error": "Only two deep acceptors' levels were checked, which were 0.06 and 0.13 eV deeper than measured."}, "notes": ["A shallow level's depth isn't the hybrid's own, since the model takes its mass and permittivity from the study in r²SCAN.", "The remaining notes are on the crystal's structure and ground state.", "The ground state's two gaps alone don't show whether spin–orbit coupling has inverted the bands."], "caution": "Some of these results are doubtful; see the notes after them.", "values": {"host_band_gap_eV": 1.04, "stable_charges": [1, 0], "transition_levels": [{"charges": "+1/0", "above_valence_band_eV": 1.02, "below_conduction_band_eV": 0.01, "kind": "shallow donor"}]}, "structure": {"cell": {"a": 4.843, "c": 9.762}, "sites": [["Bi", "4e", 0, 0, 0.333], ["Mg", "2a", 0, 0, 0], ["O", "4f", 0.3035, 0.3035, 0], ["O", "8j", 0.3075, 0.3075, 0.3344]], "relaxed_in": "r²SCAN", "starting_structure": "a calculated one from the Materials Project"}, "ground_state": {"method": "r²SCAN", "program": "our DFT code", "energy_above_hull_meV_per_atom": 14, "magnetic_order": "none"}, "notes_on_the_results": {"notes": ["Charges from +1 to −1 were calculated, in a supercell of 72 atoms whose images lie 9.7 Å apart. There, at one mean-value k-point, away from Γ, VASP relaxed nine defect structures with PBEsol, and then, with r²SCAN, the best at each charge that the defect held. A relaxation stops, often at its first step in the second functional, once it is predicted to gain under 4 meV more in the first or 8 meV in the second, and that gain is counted. One that runs out of steps may have up to 50 meV left. The size correction (after Kumagai and Oba) uses a static permittivity of 12.0 to 16.0 by axis, from our DFT code's perturbation theory with r²SCAN. That functional gives this crystal a direct gap of only 0.10 eV, so the permittivity is a rough one, from a coarse k-mesh that avoids the points of high symmetry. Of two sites it is on the one that is lowest at a charge of −1, by 0.12 eV in PBEsol. Its other charges were started only there, and on another site its levels may differ.", "VASP then ran HSE06 on three of the defect's structures and on the perfect cell, with the atoms held. Those are the states that were stable in r²SCAN or might become so, and the hybrid hasn't tested any other charge. The valence-band top is the perfect cell's highest level, moved by r²SCAN's step from its k-point to the true top, and the gap of 1.0 eV is HSE06's by our DFT code. These values leave out spin–orbit coupling, which widens the ground state's gap by 0.04 eV.", "As the Fermi level rises through the gap, the defect's charge goes from +1 to 0. (+1/0) is shallow: no deeper state of its electron was found, and a hydrogen-like model with a calculated band mass of 0.18 free-electron masses binds it by roughly 0.012 eV. No negative state was found to be stable in the gap.", "Counting from the valence-band top, the study from r²SCAN's energies, in the same gap, has (+1/0) shallow, about 0.012 eV from the conduction-band bottom by a hydrogen-like model.", "At a charge of +1, it has 1 O at 1.15 Å, where O had 1 Mg at 2.08 Å and 2 Bi at 2.11 Å (of which 2 Bi are now 2.48 Å away and 1 Mg is now 4.51 Å away), and lies 2.3 Å off the site, and one O atom has moved 1.0 Å off its site.", "At a charge of +1, HSE06 leaves a force of 1.4 eV/Å, net of any in the perfect cell, on an atom, so that state might gain up to some tenths of an eV by relaxing.", "At a charge of +1 it has moved so far that it is really an interstitial beside a vacancy. With so narrow a gap in r²SCAN the bands are far from parabolic, so the band mass is rough, and so is a shallow level's depth. Only the nearest neighbours are listed, so longer bonds may be left out.", "In r²SCAN the crystal's bands meet or nearly do, so its step to the valence-band top is rough.", "The remaining notes are on the crystal's structure and ground state.", "In r²SCAN, a gap as narrow as this crystal's is often half the real one, or less."]}, "run_times": {"this_property": ["Our DFT code, HSE06 single point (18 atoms, 64 k-points): 32 s on 16 vCPUs (AMD EPYC).", "Our DFT code, r²SCAN single point with band energies (18 atoms, 72 k-points, bands at 4 k-points): 19 s on 4 vCPUs (Intel Xeon).", "Our DFT code, r²SCAN DFPT permittivity and Born charges with their ground state (18 atoms, 75 k-points): 2.5 min on 16 vCPUs (AMD EPYC).", "Our DFT code, r²SCAN DFPT Γ-point phonons with their ground state (18 atoms, 75 k-points): 15 min on 16 vCPUs (AMD EPYC).", "pydefect, finite-size charge corrections, 9 runs: 2 to 3 s each on 4 vCPUs, summing to 24 s.", "Its runs, timed or not, include those on the perfect crystal, and the semilocal search for the defect's structures."]}}